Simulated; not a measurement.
{"title": "On fluorinated monoclinic HfO₂(-111), with 18.3 F per nm², one Hf atom takes 1 PMe₃", "sort": "ligand addition", "process": "A model of a step in thermal atomic layer etching. Materials and reagents are varied systematically, so this pair needn't be a known or workable etch.", "surface": "fluorinated monoclinic HfO₂(-111), with 18.3 F per nm². The reacting atom is one of the top Hf atoms, chosen for its bonds to F. As prepared it has 5 F and 3 O as neighbours, of which 1 F is terminal. But the starting surface here is a rebuilt form that a search found, 1.19 eV below the prepared one in r²SCAN+rVV10, in which the Hf atom has already come out onto the surface, 6.3 Å from its site, and has 6 F as neighbours. An O and an F have also traded sites 8 Å from that atom, which gives 0.2 eV of that gain.", "notation": "Each energy is that of its equation's right side less the left, so it's negative where energy is released. What isn't in square brackets is a gas. PMe₃ is trimethylphosphine.", "series": [{"series": "On fluorides and fluorinated surfaces, a metal atom takes 1 PMe₃", "what_changes": "the surface", "here": "fluorinated monoclinic HfO₂(-111), with 18.3 F per nm²"}, {"series": "On surfaces of HfO₂ that end in a halide, a metal atom takes 1 PMe₃", "what_changes": "the face or the site", "here": "fluorinated monoclinic HfO₂(-111), with 18.3 F per nm²"}, {"series": "On fluorinated monoclinic HfO₂(-111), with 18.3 F per nm², one Hf atom takes 1 of a neutral base", "what_changes": "the ligand", "here": "PMe₃"}, {"series": "On fluorinated monoclinic HfO₂(-111), with 18.3 F per nm², one Hf atom takes one PMe₃ after another", "what_changes": "their number", "here": 1}], "method": {"slab": "The slab was cut from the bulk crystal, with 3 trilayers, of which the lowest is held. Some of the top layer's O were each exchanged for two F, at places that were sought with the learned potential PET-MAD and ranked in r²SCAN+rVV10. That layer is an oxyfluoride, with about a quarter of the F below the surface. Its back has the same ending, which is held too. For this record DFT relaxed all but the 48 held atoms of the slab's 132 (Hf₃₆O₄₈F₄₈), in a periodic cell of 11.87 by 12.09 Å at 114° (1.31 nm²) that is 30 Å high.", "dft": "Plane-wave PAW DFT in our DFT code, with a cutoff of 570 eV (around which the plane waves fade out), the Γ point alone, Gaussian smearing of 0.02 eV and a dipole correction. Each gas is one molecule in a box, at the same cutoff. Structures were converged on r²SCAN+rVV10's own forces, to 0.03 eV/Å unless a doubt says otherwise, by our optimiser, in which a learned potential only chooses the next point. Each energy is then a single point with a search for lower electronic states, magnetic ones included. The values in HSE06-D3(BJ), rev-vdW-DF2, RPBE and ωB97M-V are such single points on r²SCAN+rVV10's structures, and not those methods' own minima or saddles. RPBE has no dispersion term, so can put a state that dispersion binds, as it does a large adsorbed molecule, far too high.", "search": "Each changed surface was searched with the potential PET-MAD-S 1.6, learned from r²SCAN without spin, with D3(BJ) added, in 672 to 816 relaxations from random starts, short hot dynamics, ligands placed anew and hops of anions. Only forms in which every ligand is whole and bonded to the reacting atom, and no other metal atom has moved by over 1.6 Å, were counted. Those counts include a deeper search, from new starts and with more moves of anions, for the starting surface, the surface with 1 PMe₃ on its Hf atom and the surface without its Hf atom and 4 F. The prepared surface stays the start unless DFT puts another form over 0.1 eV lower. A further search began from a form of the state before that DFT had relaxed. More starts were then made from these states' forms and their relatives' (with other ligands, or more or fewer, on this slab or a like one), and most were first relaxed and ranked with a second learned potential. Such a start led DFT to the given form of [the starting surface], [the surface with 1 PMe₃ on its Hf atom] and [the surface without its Hf atom and 4 F]. This record's counts and times leave out that ranking, and the starts that weren't kept. Molecules' shapes and spins were searched with the learned potential OrbMol-v2. DFT relaxed the lowest one or few of each, and its own lowest is given. A lower form may exist."}, "known_errors": ["This sort of step hasn't been checked against measurements on surfaces.", "A search with twice the effort and another seed led DFT to a form of one of the changed surfaces over 0.1 eV lower in 11 of 46 repeated cases (by up to 1.33 eV). Those repeats were made without any deeper search. On halides, slabs with 1.5 to 2.1 times the atoms changed 12 cases' energies by 0.076 eV on average (2.1% of their mean size), and by at most 0.22. VASP, on the same structures and where it found the same total moments, changed 26 cases' energies by 0.035 eV on average (1.3% of their mean size), and by at most 0.18. A finer k-mesh changed 24 cases' energies by 0.007 eV on average (0.2% of their mean size), and by at most 0.08.", "With two or more ligands on the atom, one search alone can miss a far lower form. ", "Molecules and crystals passed our check of the changes between like cases, against measured or tabulated enthalpies, which include the vibrations that these energies lack. r²SCAN+rVV10's mean errors, with their shares of the enthalpies' mean size, were 0.17 eV (5%) for 19 sublimations of halides, 0.10 eV (9%) for 13 gaseous dimers and adducts, 0.31 eV (33%) for 9 gas reactions that each exchange two to four F for Cl (half of it from InF₃ alone) and 0.33 eV (35%) for 4 reactions that form gaseous acetylacetonates. In the first two groups its values mostly lie above the enthalpies. On r²SCAN+rVV10's structures the four shares were 4, 8, 50 and 52% in HSE06-D3(BJ); 11, 10, 39 and 46% in rev-vdW-DF2; 43, 42, 41 and 53% in RPBE; 4, 5, 35 and 24% in ωB97M-V.", "Energies are electronic ones, extrapolated to no smearing, with no zero-point, thermal or entropy terms and no spin–orbit coupling. They hold for this slab and coverage, and the slab's size wasn't varied for this case.", "These are differences between minima. No barrier was calculated, nor any decomposition of the ligands, and each gas is the one written molecule, though some would condense or form larger ones."], "doubts": ["Some of these results are doubtful; see the notes after them."], "values": [{"quantity": "energy to take up the last ligand", "definition": "[the starting surface] + PMe₃ → [the surface with 1 PMe₃ on its Hf atom]", "eV": {"r²SCAN+rVV10": -1.71, "HSE06-D3(BJ)": -1.68, "rev-vdW-DF2": -1.32, "RPBE": 0.08, "ωB97M-V": -1.71}, "agreement": "The 4 methods with dispersion agree on the sign, and span 0.39 eV, or 23% of r²SCAN+rVV10's value. RPBE, without dispersion, has the opposite sign to r²SCAN+rVV10."}, {"quantity": "energy for the atom to leave with its ligands", "definition": "[the surface with 1 PMe₃ on its Hf atom] → [the surface without its Hf atom and 4 F] + HfF₄(PMe₃)", "eV": {"r²SCAN+rVV10": 3.5, "HSE06-D3(BJ)": 3.3, "rev-vdW-DF2": 2.66, "RPBE": 0.38, "ωB97M-V": 3.64}, "agreement": "The 4 methods with dispersion agree on the sign, and span 0.98 eV, or 28% of r²SCAN+rVV10's value. RPBE, without dispersion, has the same sign as r²SCAN+rVV10."}, {"quantity": "energy for the atom to leave as its plain halide", "definition": "[the starting surface] → [the surface without its Hf atom and 4 F] + HfF₄", "eV": {"r²SCAN+rVV10": 2.78, "HSE06-D3(BJ)": 2.59, "rev-vdW-DF2": 2.19, "RPBE": 1.03, "ωB97M-V": 2.87}, "agreement": "The 4 methods with dispersion agree on the sign, and span 0.68 eV, or 24% of r²SCAN+rVV10's value. RPBE, without dispersion, has the same sign as r²SCAN+rVV10."}, {"quantity": "energy of the whole removal from this site", "definition": "[the starting surface] + PMe₃ → [the surface without its Hf atom and 4 F] + HfF₄(PMe₃)", "eV": {"r²SCAN+rVV10": 1.79, "HSE06-D3(BJ)": 1.61, "rev-vdW-DF2": 1.34, "RPBE": 0.45, "ωB97M-V": 1.93}, "agreement": "The 4 methods with dispersion agree on the sign, and span 0.59 eV, or 33% of r²SCAN+rVV10's value. RPBE, without dispersion, has the same sign as r²SCAN+rVV10."}], "notes": ["In the search for the surface with 1 PMe₃ on its Hf atom, the learned potential met a form 0.58 eV below the given one, in which a ligand was no longer bonded to the reacting atom, and which DFT didn't calculate. That form was passed over, so the state may be metastable.", "With 1 PMe₃, 1 of the surface's own O has changed site. That state's energy includes this, on which the methods can differ much.", "With 1 PMe₃, the Hf atom has moved 6.6 Å from its place in the rebuilt surface."], "states": {"about": "All of these are r²SCAN+rVV10's, unless a key names another method. An atom's number is its place in the cell, and a bonded neighbour is any atom within about 1.3 times the sum of the covalent radii. A slab's gap and edges are those of the whole thin slab at its k-points, surface states and underside included, so they aren't the material's own. Where a molecule has no bound empty level, its LUMO is a state of its box. The dipole is the whole cell's, and is positive where its positive end is on top. Numbers differ from state to state. Positions are those of the reacting atom, its ligands and their bonded neighbours, or of the atoms around a vacancy, with the vacuum along +z.", "each": [{"state": "the starting surface", "formula": "Hf₃₆O₄₈F₄₈", "other_starts_relaxed_by_dft_lie_higher_by_eV": [0.22, 0.35, 0.62, 0.67, 0.68, 0.76, 0.77, 0.9, 1.19], "bonded_neighbours_Å": {"Hf112": "F127 1.88, F131 1.89, F95 1.89, F125 2.19, F130 2.20, F128 2.22"}, "bonds_that_tie_it_to_the_surface_Å": {"Hf112": [2.19, 2.2, 2.22]}, "bader_charges_e": {"Hf112": 2.85}, "gap_eV": {"r²SCAN+rVV10": 5.09, "HSE06-D3(BJ)": 6.27}, "band_edges_from_the_vacuum_eV": {"r²SCAN+rVV10": {"highest_filled": -9.91, "lowest_empty": -4.83}, "HSE06-D3(BJ)": {"highest_filled": -10.78, "lowest_empty": -4.51}}, "dipole_e_Å": -0.24, "positions_Å": "F95 0.26 -3.77 18.75; Hf112 -0.50 -2.18 18.07; F125 -1.22 -0.74 16.59; F127 -1.98 -1.86 19.19; F128 0.85 -2.43 16.33; F130 -1.84 -3.41 16.84; F131 0.70 -0.86 18.68"}, {"state": "the surface with 1 PMe₃ on its Hf atom", "formula": "Hf₃₆PC₃H₉O₄₈F₄₈", "other_starts_relaxed_by_dft_lie_higher_by_eV": [0.14, 0.25, 0.25, 0.97, 1.21, 1.49, 1.52, 1.57, 1.59], "bonded_neighbours_Å": {"Hf112": "F100 1.89, F129 1.89, F132 2.07, F127 2.13, F124 2.13, P133 2.72"}, "bonds_that_tie_it_to_the_surface_Å": {"Hf112": [2.07, 2.13, 2.13]}, "ligands'_bonds_to_metal_atoms_Å": ["PMe₃: P133–Hf112 2.72"], "rise_from_its_starting_place_Å": -0.12, "bader_charges_e": {"Hf112": 2.77, "P133": 1.66, "sum over the ligands": 0.26}, "gap_eV": {"r²SCAN+rVV10": 4.17, "HSE06-D3(BJ)": 5.07}, "band_edges_from_the_vacuum_eV": {"r²SCAN+rVV10": {"highest_filled": -7.46, "lowest_empty": -3.29}, "HSE06-D3(BJ)": {"highest_filled": -8.06, "lowest_empty": -2.99}}, "dipole_e_Å": 0.83, "positions_Å": "F100 -5.16 0.35 19.03; Hf112 -5.88 1.72 17.95; F124 -6.60 3.14 16.53; F127 -4.48 1.23 16.41; F129 -6.94 2.58 19.25; F132 -7.17 0.44 16.97; P133 -3.79 3.23 18.82; C134 -3.91 5.04 18.72; C135 -2.15 2.80 18.17; C136 -3.68 2.88 20.60; H137 -3.88 5.35 17.68; H138 -3.08 5.50 19.26; H139 -4.86 5.37 19.15; H140 -2.07 3.14 17.14; H141 -1.38 3.27 18.77; H142 -2.02 1.71 18.18; H143 -2.86 3.44 21.05; H144 -3.52 1.81 20.75; H145 -4.61 3.16 21.09"}, {"state": "PMe₃", "formula": "PC₃H₉", "bader_charges_e": {"P1": 1.6}}, {"state": "the surface without its Hf atom and 4 F", "formula": "Hf₃₅O₄₈F₄₄", "other_starts_relaxed_by_dft_lie_higher_by_eV": [0.29, 0.32, 0.35, 0.35, 0.69, 0.93, 1.0, 1.0, 1.02, 1.18], "bonded_neighbours_Å": {"F124": "Hf105 1.89", "F126": "Hf111 1.89", "F121": "Hf103 1.89", "Hf105": "F124 1.89, F100 2.22, O93 2.11, O110 2.14, O88 2.18, O86 2.21, O80 2.23", "F123": "Hf106 1.90", "Hf112": "F127 1.87, F116 2.10, F99 2.22, F113 2.43, O85 2.05, O110 2.12, O88 2.14", "Hf106": "F123 1.90, F119 2.18, O89 2.10, O108 2.12, O85 2.14, O91 2.23, O79 2.27"}, "gap_eV": {"r²SCAN+rVV10": 5.04, "HSE06-D3(BJ)": 6.23}, "dipole_e_Å": -0.01, "positions_Å": "Hf105 -3.50 9.35 14.50; Hf106 2.61 13.06 14.53; Hf112 -0.61 10.79 15.18; F121 -6.46 10.78 16.63; F123 2.82 12.85 16.41; F124 -3.72 9.42 16.38; F126 -7.11 7.24 16.94"}, {"state": "HfF₄(PMe₃)", "formula": "HfPC₃H₉F₄", "bonded_neighbours_Å": {"Hf1": "F3 1.91, F4 1.91, F2 1.91, F5 1.91, P6 2.83"}, "bader_charges_e": {"Hf1": 2.74, "F2": -0.72, "F3": -0.72, "F4": -0.72, "F5": -0.72, "P6": 1.66}, "homo_lumo_gap_eV": {"r²SCAN+rVV10": 5.92, "HSE06-D3(BJ)": 6.71}, "positions_Å": "Hf1 7.50 7.55 8.89; F2 8.72 6.52 7.84; F3 6.12 6.25 9.13; F4 7.96 7.85 10.72; F5 6.50 8.91 8.00; P6 9.54 9.46 8.54; C7 11.17 8.98 9.19; C8 9.89 9.89 6.80; C9 9.23 11.07 9.32; H10 11.49 8.06 8.70; H11 11.08 8.78 10.26; H12 11.92 9.76 9.03; H13 10.68 10.64 6.72; H14 8.98 10.28 6.34; H15 10.18 8.99 6.26; H16 10.04 11.77 9.15; H17 9.10 10.93 10.40; H18 8.30 11.49 8.92"}, {"state": "HfF₄", "formula": "HfF₄", "bonded_neighbours_Å": {"Hf1": "F5 1.89, F2 1.89, F4 1.89, F3 1.89"}, "bader_charges_e": {"Hf1": 2.78, "F5": -0.69}}]}, "notes_on_the_results": {"doubts": ["In the surface with 1 PMe₃ on its Hf atom, 5 atoms that lay over 6 Å from the site have moved by over 0.9 Å, so its energy includes a wider rearrangement, and may depend on the cell."]}, "run_times": ["r²SCAN+rVV10 relaxation in our DFT code, with the learned potential PET-MAD choosing the steps, 36 runs (127 to 145 atoms): 49 to 284 s each on 16 vCPUs (AMD EPYC, AMD EPYC 9755, Intel Xeon).", "r²SCAN+rVV10 single point in our DFT code, with a search for lower electronic states, 36 runs (127 to 145 atoms): 107 to 369 s each on 16 vCPUs (AMD EPYC, AMD EPYC 9755, AMD EPYC 9R45, Intel Xeon, Intel Xeon 6975P-C).", "search for low forms with the learned potential PET-MAD and D3(BJ), 9 runs (127 to 145 atoms): 995 to 7,821 s each on 16 vCPUs (AMD EPYC, Intel Xeon).", "search for low forms with the learned potential PET-MAD and D3(BJ), 2 runs (132 atoms): 2,645 to 3,143 s each on 32 vCPUs (AMD EPYC).", "rev-vdW-DF2 single point in our DFT code, with a search for lower electronic states, 4 runs (127 to 145 atoms): 71 to 183 s each on 16 vCPUs (AMD EPYC, AMD EPYC 9755).", "RPBE single point in our DFT code, with a search for lower electronic states, 4 runs (127 to 145 atoms): 51 to 156 s each on 16 vCPUs (AMD EPYC, AMD EPYC 9755).", "HSE06-D3(BJ) single point in our DFT code, with a search for lower electronic states, 4 runs (127 to 145 atoms): 23 to 32 s each on one H100.", "ωB97M-V single point in our DFT code, with a search for lower electronic states, 4 runs (127 to 145 atoms): 56 to 71 s each on one H100.", "search for a molecule's low forms with the learned potential OrbMol-v2, 3 runs (5 to 18 atoms): 16 to 53 s each on 8 vCPUs (AMD EPYC, Intel Xeon).", "r²SCAN+rVV10 relaxation of a molecule in our DFT code, with the learned potential OrbMol-v2 choosing the steps, 3 runs (5 to 18 atoms): 21 to 33 s each on 16 vCPUs (AMD EPYC).", "r²SCAN+rVV10 single point of a molecule in our DFT code, with a search for lower electronic states, 2 runs (5 to 13 atoms): 38 to 57 s each on 8 vCPUs (AMD EPYC).", "rev-vdW-DF2 single point of a molecule in our DFT code, with a search for lower electronic states, 2 runs (5 to 13 atoms): 22 s each on 8 vCPUs (AMD EPYC).", "RPBE single point of a molecule in our DFT code, with a search for lower electronic states, 2 runs (5 to 13 atoms): 11 to 13 s each on 8 vCPUs (AMD EPYC).", "HSE06-D3(BJ) single point of a molecule in our DFT code, with a search for lower electronic states (13 atoms): 32 s on 8 vCPUs (AMD EPYC).", "ωB97M-V single point of a molecule in our DFT code, with a search for lower electronic states (13 atoms): 83 s on 8 vCPUs (AMD EPYC).", "r²SCAN+rVV10 single point of a molecule in our DFT code, with a search for lower electronic states (18 atoms): 98 s on 16 vCPUs (AMD EPYC).", "rev-vdW-DF2 single point of a molecule in our DFT code, with a search for lower electronic states (18 atoms): 62 s on 16 vCPUs (AMD EPYC).", "RPBE single point of a molecule in our DFT code, with a search for lower electronic states (18 atoms): 60 s on 16 vCPUs (AMD EPYC).", "HSE06-D3(BJ) single point of a molecule in our DFT code, with a search for lower electronic states, 2 runs (5 to 18 atoms): 11 to 13 s each on one H200.", "ωB97M-V single point of a molecule in our DFT code, with a search for lower electronic states (18 atoms): 28 s on one H200.", "ωB97M-V single point of a molecule in our DFT code, with a search for lower electronic states (5 atoms): 17 s on one H100."]}